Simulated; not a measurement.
{"formula": "Gd2WO6", "space_group": "C2/c", "property": "altermagnetism and spin splitting", "method": {"name": "r²SCAN", "program": "dft", "known_error": "Its classing of a given order agreed with a second analysis for all 137 antiferromagnets in our tests, so it is as sure as the calculated order and structure."}, "notes": ["These values belong to the calculated collinear order, which may well not be the real one, and another order would have others.", "The values leave out spin–orbit coupling.", "The remaining notes are on the crystal's structure and ground state.", "In a wide-gap oxide of Ti, V, Nb, Ta, Mo or W, the gap in r²SCAN is typically 0 to 15% below the measured edge of absorption, by our tests.", "r²SCAN can choose the wrong magnetic order, or give one to a crystal that really has none."], "caution": "Some of these results are doubtful; see the notes after them.", "structure": {"cell": {"a": 16.426, "b": 11.174, "c": 5.424, "beta": 107.65}, "sites": [["Gd", "4e", 0, 0.1082, 0.25], ["Gd", "4e", 0, 0.6332, 0.25], ["Gd", "8f", 0.1715, 0.1155, 0.884], ["W", "8f", 0.1533, 0.3544, 0.4366], ["O", "8f", 0.0761, 0.238, 0.5804], ["O", "8f", 0.0802, 0.4658, 0.4826], ["O", "8f", 0.092, 0.0161, 0.0784], ["O", "8f", 0.1044, 0.2797, 0.1272], ["O", "8f", 0.2306, 0.295, 0.7328], ["O", "8f", 0.2328, 0.4478, 0.3604]], "relaxed_in": "r²SCAN", "starting_structure": "a calculated one from the Open Quantum Materials Database"}, "values": {"is_altermagnet": false, "largest_spin_moment_within_a_sphere_μB": 6.85, "best_other_order_less_best_altermagnet_meV_per_magnetic_atom": -0.3}, "ground_state": {"method": "r²SCAN", "program": "dft", "energy_above_hull_meV_per_atom": 0, "magnetic_order": "antiferromagnetic", "kind_of_order_is_decided_in_this_method": false}, "notes_on_the_results": {"notes": ["In the calculated order, spins are opposed in all of the Gd1–Gd1 pairs at 3.63 Å and in all of the Gd1–Gd3 pairs at 3.67 Å. An element's sites are numbered as they come in the structure. The real crystal's pattern can be another.", "It isn't an altermagnet, since an inversion takes one spin's atoms to the other's, which makes the two spins' bands the same at every k-point. Of the orders that were searched, the best altermagnet lies within 0.5 meV per Gd of it, which is too close to rank. That compares the best order of each sort on the structure and k-points of the search's rougher runs, and so leaves out what each gains by relaxing.", "The remaining notes are on the crystal's structure and ground state.", "The magnetic order is undecided, since the lowest states are too close to rank with confidence."]}}